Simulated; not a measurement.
{"film": "amorphous In–Ga–Zn oxide (In:Ga:Zn = 2:2:1)", "defect": "one added H", "method": "Plane-wave PAW DFT in VASP 6.6.1, with the potentials In_d, Ga_d_GW, Zn, O and H, at 450 eV, in a periodic amorphous cell of about 72 metal atoms, made self-consistent at the one k-point (¼, ¼, ¼). Each run begins with a rough one in PBEsol, which in a charged cell gives a BRMIX warning, as it starts from neutral atoms. Every run is a single point at a structure that r²SCAN relaxed in our DFT code, in a cell that a learned potential had quenched. A defect's structure is a minimum from a search about one site. It needn't be the lowest there, nor its charge the stable one. The cell has one defect for about 100 O, and a uniform background cancels any charge. Its O are matched to the perfect film's by the least movement, which also names any vacant site, and a distance from the defect is from the nearest of that site and its H. r²SCAN and LAK are meta-GGAs, and HSE06 is a screened hybrid. A quadrupole coupling, as NMR sees it, is C_Q = eQV_zz/h, where V_zz is the largest principal value in size of the electric field gradient at the nucleus, with the atoms at rest and no spin. η is that tensor's asymmetry, from 0 to 1, and near 1 the sign of C_Q means little. Q is 2.85783 for ²H, −25.58 for ¹⁷O, 772 for ¹¹⁵In, 107 for ⁷¹Ga and 122 for ⁶⁷Zn, in mb (Pyykkö, Mol. Phys. 116, 1328, 2018), the last good to 8%. The cores are frozen, so their polarisation is left out. The atoms described are any H, any hydroxyl's O, the nearest metal to any H on metal and, where electrons are trapped, the nearby metal or pair of metals whose spheres gain most s electrons in r²SCAN. Beside an H, those must also match the metals that hold the electrons in our DFT code. If that leaves no O or no metal, the most changed one is added, which is that within 4 Å whose 1s level the defect moves most, up or down. In, Ga and Zn count as bonded to O within 2.65, 2.35 and 2.5 Å, and to H within 2.45, 2.2 and 2.25, and H to O within 1.3.", "film's_making": "The film is modelled by 8 cubic, periodic and stoichiometric cells of 168 atoms, with no surface and no hydrogen of their own. A learned potential cooled each from a melt, at 10 K/ps from 1,900 to 700 K, at no pressure. r²SCAN relaxed the cells to zero pressure, though a cube keeps a shear stress of about 1 GPa, and aged them: it put a vacancy (neutral, and +2) or a proton at each O, or a hydride beside each metal atom, relaxed, undid that and relaxed again, and kept any form that was over 0.04 eV lower with no O–O or metal–metal bond. A wider search can still find lower ones. A sputtered or ALD film isn't made so, and its structure may differ.", "known_errors": "Against PySCF's r²SCAN with all electrons in 11 small molecules, the gradients at In, Ga and Zn were on average 10 to 12% too small with the usual potentials, and 2 to 4% with semicore ones, which free the next s and p shells. With either they were about 4% too small at O, and 3% too large at H. In four cells of amorphous InGaZnO₄, semicore potentials raised In's by 10%, Ga's by 9% and Zn's by 4%. No value here is corrected for that. In five defects' cells with the usual potentials, a cutoff of 600 eV or four k-points moved an element's in r²SCAN by under 1% on average. No larger cell was tried, and no second code has repeated a film.", "lab_check": "Against seven measured couplings of Zn, Ga and O in crystalline oxides and hydroxides, r²SCAN's median miss was 20%, which misses our bar of 15%, LAK's 20% and HSE06's 18%. r²SCAN's were 20 to 26% too small at three Ga, 43% at the one Zn, and up to 17% too large at three O. With semicore potentials, which we tried afterwards, its median miss was 18%. We found none at In or H, or in a film.", "series": "Quadrupole couplings: added H atoms in amorphous In–Ga–Zn oxide (In:Ga:Zn = 2:2:1)", "cell": {"name": "cell 5, site 90", "atoms_with_no_defect": "In28 Ga28 Zn14 O98", "side_Å": 12.82, "film's_density_g/cm³": 5.88}, "charge": "−1", "hydrogen_is": "a hydroxyl", "atoms_within_4_Å_of_the_defect_or_described_below,_by_their_numbers_in_this_cell,_xyz_in_Å": "H 168: 0.00 0.00 0.00; O 90: -0.01 0.15 0.99; O 81: -0.23 0.31 -1.58; Ga 29: -1.29 1.56 1.26; Zn 60: 1.56 1.05 -1.73; Zn 61: 0.10 -1.56 -2.04; O 96: 1.93 -1.55 -0.98; In 12: 1.81 1.31 1.75; O 123: -1.94 -1.88 -1.07; Ga 45: -1.12 1.93 -1.87; Ga 35: -2.59 -1.22 0.55; O 154: 2.64 1.63 -0.23; O 122: -2.96 0.61 0.75; O 147: -1.37 2.83 -0.15; O 97: -1.61 -1.98 1.89; In 22: 0.10 -1.40 2.85; O 76: 0.11 2.65 2.02; Ga 40: 2.92 -1.75 0.70; O 102: 0.61 2.77 -2.03; O 91: 1.63 -2.40 1.96; O 98: -1.83 1.06 2.99; O 145: 3.29 -0.20 1.65; O 108: -3.03 1.03 -1.99; O 120: 1.17 0.27 3.63; Zn 68: 0.71 -2.93 -4.04", "about_this_form": ["In r²SCAN this form's highest filled level lies over the conduction edge or within 0.3 eV of it, so in a larger cell the band may take its electrons.", "Its H is bonded as at charge +1, and metals nearby trap the two further electrons. Except in Ga-rich films with no In, such forms nearly always lie over their site's form at +1 in HSE06, even with the Fermi level at the conduction edge."], "nuclei": [{"nucleus": "²H of atom 168", "is": "a hydroxyl's H", "neighbours_(and_how_many_O_each_metal_has)": "nearest O at 1.004 and 1.62 Å; its O has Ga at 1.92 Å (5 O), In at 2.29 Å (6 O), In at 2.43 Å (5 O)", "C_Q_MHz": {"r²SCAN": 0.188, "LAK": 0.185, "HSE06": 0.188}, "η": {"r²SCAN": 0.03, "LAK": 0.03, "HSE06": 0.03}}, {"nucleus": "¹⁷O of atom 90", "is": "a hydroxyl's O", "neighbours_(and_how_many_O_each_metal_has)": "Ga at 1.92 Å (5 O), In at 2.29 Å (6 O), In at 2.43 Å (5 O); H at 1.004 Å", "from_the_defect_Å": 1.0, "in_the_perfect_film": "Ga at 1.89 Å (5 O), Zn at 1.99 Å (4 O), In at 2.27 Å (6 O), In at 2.30 Å (5 O)", "moved_from_there_Å": 0.11, "in_the_perfect_film_in_r²SCAN": {"C_Q_MHz": 2.35, "η": 0.91}, "C_Q_MHz": {"r²SCAN": -4.06, "LAK": -4.31, "HSE06": -4.05}, "η": {"r²SCAN": 0.95, "LAK": 0.86, "HSE06": 0.97}}, {"nucleus": "⁶⁷Zn of atom 61", "is": "a metal with a share of the trapped electrons", "neighbours": "O at 1.95, 2.12 and 2.29 Å; nearest metal Zn at 2.50 Å", "from_the_defect_Å": 2.57, "in_the_perfect_film": "O at 1.93, 1.96, 1.99 and 2.05 Å; nearest metal Zn at 2.86 Å", "moved_from_there_Å": 1.48, "s_electrons_gained_in_r²SCAN": 0.12, "in_the_perfect_film_in_r²SCAN": {"C_Q_MHz": -11.4, "η": 0.64}, "C_Q_MHz": {"r²SCAN": -28.1, "LAK": -29.4, "HSE06": -29.7}, "η": {"r²SCAN": 0.66, "LAK": 0.64, "HSE06": 0.62}}, {"nucleus": "⁶⁷Zn of atom 68", "is": "a metal with a share of the trapped electrons", "neighbours": "O at 2.02, 2.09 and 2.22 Å; nearest metal Zn at 2.50 Å", "from_the_defect_Å": 5.04, "in_the_perfect_film": "O at 1.90, 1.92, 2.10 and 2.13 Å; nearest metal Ga at 2.81 Å", "moved_from_there_Å": 0.83, "s_electrons_gained_in_r²SCAN": 0.06, "in_the_perfect_film_in_r²SCAN": {"C_Q_MHz": -34.1, "η": 0.64}, "C_Q_MHz": {"r²SCAN": 30.2, "LAK": 31.3, "HSE06": 31.1}, "η": {"r²SCAN": 0.25, "LAK": 0.25, "HSE06": 0.26}}], "other_atoms_within_4_Å": {"columns": "the atom (and its neighbours), its distance from the defect in Å, C_Q in MHz in the perfect film in r²SCAN, the same here in r²SCAN, LAK and HSE06, and η here in r²SCAN", "rows": ["O 81 (GaZn2) 1.62 -3.48 -3.66 -3.47 -3.82 0.50", "Ga 29 (5 O) 2.38 -10.8 17.0 17.2 17.6 0.61", "Zn 60 (4 O) 2.56 18.9 -14.2 14.5 -14.6 0.99", "O 96 (In2GaZn) 2.66 1.47 1.79 1.71 1.78 0.51", "In 12 (6 O) 2.84 -131 -117 -115 -125 0.21", "O 123 (InGa2Zn) 2.91 -1.34 2.79 2.63 2.99 0.62", "Ga 45 (5 O) 2.91 8.1 -9.8 -10.0 -10.2 0.48", "Ga 35 (4 O) 2.91 7.0 3.3 3.4 3.3 0.79", "O 154 (In2Zn2) 3.11 -1.98 -1.62 -1.56 1.60 0.93", "O 122 (Ga3) 3.12 4.13 4.62 4.36 4.78 0.34", "O 147 (Ga3) 3.15 4.83 4.67 4.41 4.84 0.42", "O 97 (In2Ga) 3.18 5.25 5.48 -5.10 5.78 0.99", "In 22 (5 O) 3.18 -167 218 217 229 0.90", "O 76 (In2Ga2) 3.33 -2.05 -2.26 -2.10 -2.33 0.87", "Ga 40 (5 O) 3.48 27.4 -25.7 -25.8 -26.5 0.89", "O 102 (Ga2Zn) 3.49 -4.21 -4.27 -4.03 -4.46 0.86", "O 91 (InGaZn) 3.50 4.67 5.07 4.66 5.33 0.34", "O 98 (InGa2) 3.66 3.72 3.69 3.38 3.88 0.82", "O 145 (In2Ga) 3.69 -3.31 -3.36 -3.20 -3.46 0.71", "O 108 (In2Ga2) 3.77 -1.77 -1.56 -1.51 -1.59 0.68", "O 120 (In3Zn) 3.82 2.60 2.67 2.57 2.67 0.77"]}, "run_times": ["r²SCAN ground state, with core levels and field gradients, in VASP, 2 runs (168 to 169 atoms): 591 to 747 s each on 16 vCPUs (AMD EPYC, Intel Xeon).", "LAK ground state, with core levels and field gradients, in VASP (169 atoms): 1,048 s on 16 vCPUs (Intel Xeon).", "HSE06 ground state, with core levels and field gradients, in VASP (169 atoms): 3,337 s on 16 vCPUs (Intel Xeon)."]}